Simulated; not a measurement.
{"material": "amorphous SiO₂/largely crystalline HfO₂ with an oxide layer of 75% Lu and 25% Dy", "family": "dipole layers between amorphous silica and largely crystalline hafnia", "design": {"dopant": "Dy", "codopant": "Lu", "share": 75}, "added_cations_1e14_per_cm2": {"Dy": 1.81, "Lu": 5.44}, "method": "Learned potentials made this structure. NEP89 quenched the two films, and PET-MAD relaxed them, and then, with every mass set to 25 u, melted the middle of the stack at 5000 K, held it at 3200 K for 4.5 ps, cooled it to 1400 K in 9 ps and then to 100 K, and relaxed it. r²SCAN in our DFT code at 500 eV (PAW, Γ point, dipole correction) then relaxed it for up to 12 steps, towards 0.12 eV/Å. Atoms tagged 0 stayed where the potentials put them, and those tagged 2 moved as one body. The undoped stacks' and crystalline oxides' values were calculated beforehand in our DFT code, with the same PAW files. A threshold shift is the vacuum step of a blank, which is the same stack with a layer of HfO₂, less this stack's. The learned potential is poor for open 4f shells, so it melted Y in place of Dy, and only the DFT relaxation tells the two apart. There Dy is trivalent, with its 4f electrons held in the core, so their levels are left out of the gap.", "check_against_measurements": "This method missed its check: for six elements, differences between mean shifts were 0.32 V off, where 0.25 was allowed and predicting no change gives 0.44. That supports a large change's direction, and not its size. The other quantities are unchecked. Measured with Dy alone, in other stacks: about −0.25 V from a 1 nm cap, of which an unknown share reached the interface (Van Elshocht et al., Journal of Vacuum Science and Technology B 27, 209, 2009). No measured shift was compared for Lu.", "limits": "There is no silicon channel, gate metal or fixed charge, and the layer was put at the interface by hand. The potentials have no explicit long-range electrostatics. PET-MAD's energies favour large dipoles more than r²SCAN's do, so it probably exaggerates differences between layers. The slab's free faces can set its gap. The melt's height is fixed by an assumed volume for each oxide, which the added thickness mostly repeats.", "note": "This is one small glass. Its step scatters from glass to glass by 0.6 to 1.2 V, depending on the layer, so only the mean of many is a prediction. A state's shares are as our DFT code divides it among the atoms, and another division would give other shares.", "caution": "Some of these results are doubtful; see the notes after them.", "zero_of_the_shifts": "The blank only adds HfO₂ to HfO₂, which should shift nothing, yet its vacuum step lies 0.26 ± 0.05 V from that of the stack with no layer, for an unknown cause. So the zero of these shifts is unsure by about that much, and those from the blank were mostly more negative than the measured ones.", "threshold_shift_of_all_cells_V": {"mean": -0.384, "standard_error": 0.072, "cells": 127, "mean_from_the_stack_with_no_layer": -0.117}, "r2SCAN": {"vacuum_step_hafnia_less_silica_eV": -2.128, "slab_gap_eV": 2.224, "highest_filled_state_shares": {"O": 0.93, "Si": 0.07, "Hf": 0.0, "Lu": 0.0, "Dy": 0.0}, "lowest_empty_state_shares": {"O": 0.43, "Si": 0.0, "Hf": 0.54, "Lu": 0.01, "Dy": 0.01}, "threshold_shift_V": 1.38, "largest_force_left_eV_per_angstrom": 0.292, "dopants": {"Dy": {"effective_coordination_number": 5.75, "oxygen_bond_angstrom": 2.278, "share_of_its_oxygens_on_Si": 0.58, "share_of_its_oxygens_on_Hf": 0.58}, "Lu": {"effective_coordination_number": 5.72, "oxygen_bond_angstrom": 2.228, "share_of_its_oxygens_on_Si": 0.7, "share_of_its_oxygens_on_Hf": 0.45}}, "Si_O_Si_bridges": 35, "oxygens_on_one_Si": 26, "O_O_bonds": 0}, "structure_from_the_learned_potentials": {"cell_angstrom": [10.5, 10.5, 28.0], "elements": "O Si Si O Si Si O O O O O O O O Si Si O Si O O Si O Si O O O O O O O O O Si Si Si Si O Si O O O O O O O O O Si Si Si O O Si O Si Si Si O O Si O Si O O O O O O O O Si O O O O Hf O Hf Hf O O Hf O O Hf O O O O O O O O O Hf O O O O Hf Hf O Hf Hf Hf O O Hf O Hf O O Hf Hf Hf O Hf O Hf Hf O Hf O O O O O O O O O O O O Hf O O Hf O O Hf Hf O O Lu Lu O O Dy Lu Lu O O O O Lu O O Lu O O Dy O O", "tags": "00111101010010011110101010000111100000111001111110000100010111100000100121211221211121122222111212121221122221222221121211111112212111122221121211111111111111111111", "positions_angstrom": [[3.792, 8.636, 7.401], [7.759, 6.128, 5.668], [8.49, 1.107, 8.401], [7.227, 8.912, 11.54], [10.184, 8.903, 8.504], [4.406, 0.33, 11.299], [2.529, 9.743, 5.472], [3.942, 5.211, 9.606], [0.84, 8.974, 7.275], [9.593, 7.433, 8.626], [9.82, 1.981, 7.803], [0.315, 0.647, 5.783], [0.296, 9.223, 10.104], [5.934, 2.507, 5.377], [5.158, 8.145, 8.142], [3.626, 2.604, 13.393], [3.808, 1.076, 12.641], [3.235, 1.32, 8.736], [8.558, 2.971, 14.863], [5.305, 6.587, 7.76], [3.622, 7.942, 15.649], [7.894, 6.068, 7.279], [2.545, 5.858, 10.194], [7.062, 10.428, 5.332], [7.124, 5.114, 14.01], [6.581, 5.103, 5.22], [7.075, 1.338, 7.53], [5.059, 8.904, 5.094], [7.426, 7.683, 5.259], [5.081, 8.286, 9.76], [2.082, 7.061, 9.244], [9.814, 7.724, 12.224], [8.183, 3.889, 13.572], [0.003, 4.905, 5.807], [1.467, 10.311, 6.556], [2.9, 5.617, 5.601], [6.392, 8.9, 7.399], [5.436, 4.038, 5.685], [1.449, 4.699, 10.48], [4.49, 9.233, 11.897], [8.351, 1.559, 9.946], [0.161, 3.307, 5.653], [8.515, 2.015, 5.481], [6.015, 6.819, 11.918], [3.261, 8.402, 17.152], [1.452, 9.122, 12.354], [2.64, 2.527, 9.679], [0.517, 5.216, 16.172], [10.393, 9.213, 11.758], [7.073, 1.446, 5.911], [10.377, 5.223, 7.406], [4.625, 1.343, 8.109], [3.629, 8.592, 5.765], [8.808, 5.075, 9.582], [6.535, 8.962, 5.76], [9.963, 1.967, 6.183], [4.356, 5.309, 8.024], [0.435, 2.461, 11.244], [9.2, 5.596, 5.086], [1.816, 3.155, 10.913], [3.266, 0.156, 10.121], [5.767, 8.281, 11.28], [9.041, 10.043, 8.308], [1.372, 5.433, 5.133], [4.016, 4.548, 5.014], [2.956, 5.472, 7.226], [5.168, 4.098, 7.3], [2.117, 0.875, 7.63], [1.699, 5.808, 17.108], [3.246, 7.139, 5.193], [9.157, 5.873, 8.258], [7.862, 2.813, 12.384], [4.276, 7.442, 22.986], [7.682, 7.77, 14.389], [0.778, 10.256, 22.941], [5.886, 7.677, 18.615], [4.409, 8.836, 19.411], [0.778, 3.636, 21.451], [4.278, 8.888, 21.464], [2.213, 3.117, 17.752], [6.03, 5.051, 20.97], [1.381, 2.048, 16.081], [4.207, 3.661, 19.33], [4.571, 3.98, 16.793], [4.277, 3.636, 21.454], [0.909, 0.489, 14.741], [4.839, 3.537, 13.856], [6.03, 10.301, 20.98], [0.777, 5.002, 22.926], [7.775, 10.256, 22.941], [7.78, 5.003, 22.926], [2.528, 5.05, 20.97], [5.988, 10.288, 17.19], [10.047, 1.601, 16.648], [4.044, 2.228, 17.749], [7.775, 2.198, 22.982], [2.714, 0.707, 17.071], [7.775, 7.443, 22.985], [0.988, 3.903, 15.371], [6.027, 6.298, 22.556], [7.889, 6.836, 12.712], [4.276, 2.196, 22.984], [0.778, 8.89, 21.467], [6.583, 9.394, 15.505], [6.39, 0.506, 18.971], [2.528, 2.521, 21.169], [9.528, 7.775, 21.175], [7.778, 8.889, 21.465], [9.526, 10.302, 20.985], [6.017, 4.582, 18.593], [6.027, 7.775, 21.174], [2.527, 10.302, 20.982], [9.527, 6.297, 22.556], [9.526, 1.054, 22.566], [2.527, 6.298, 22.556], [6.177, 2.416, 18.069], [9.34, 5.611, 19.024], [0.778, 2.198, 22.981], [9.317, 9.562, 18.3], [6.027, 1.051, 22.563], [6.488, 7.692, 16.727], [2.808, 9.818, 18.561], [9.576, 10.388, 12.448], [8.33, 0.886, 18.546], [0.688, 4.621, 19.354], [2.677, 6.677, 11.646], [7.253, 0.207, 14.15], [9.526, 2.523, 21.171], [4.282, 10.254, 22.938], [8.017, 3.926, 19.214], [4.278, 5.002, 22.927], [4.603, 6.101, 18.593], [9.638, 4.862, 17.1], [9.441, 7.423, 18.048], [2.552, 4.907, 18.682], [9.528, 5.05, 20.969], [6.026, 2.522, 21.17], [7.776, 3.637, 21.452], [2.528, 7.776, 21.174], [4.264, 0.842, 19.125], [5.398, 4.882, 15.262], [2.527, 1.053, 22.564], [7.507, 9.052, 19.274], [0.778, 7.442, 22.985], [2.663, 10.179, 14.045], [9.306, 0.592, 14.81], [5.784, 0.902, 10.916], [8.716, 9.559, 16.334], [1.154, 6.86, 13.297], [8.365, 6.705, 16.226], [7.582, 0.646, 11.894], [3.009, 1.959, 14.744], [4.567, 9.158, 14.98], [4.288, 6.5, 15.328], [6.945, 4.868, 16.689], [2.554, 8.609, 10.462], [10.388, 6.316, 15.131], [7.286, 6.269, 18.971], [9.174, 3.42, 10.749], [2.3, 8.086, 14.676], [9.106, 5.001, 12.683], [8.348, 2.829, 17.241], [2.713, 3.351, 12.293], [0.809, 9.467, 18.96]]}, "structure_after_r2SCAN": {"cell_angstrom": [10.5, 10.5, 28.0], "elements": "O Si Si O Si Si O O O O O O O O Si Si O Si O O Si O Si O O O O O O O O O Si Si Si Si O Si O O O O O O O O O Si Si Si O O Si O Si Si Si O O Si O Si O O O O O O O O Si O O O O Hf O Hf Hf O O Hf O O Hf O O O O O O O O O Hf O O O O Hf Hf O Hf Hf Hf O O Hf O Hf O O Hf Hf Hf O Hf O Hf Hf O Hf O O O O O O O O O O O O Hf O O Hf O O Hf Hf O O Lu Lu O O Dy Lu Lu O O O O Lu O O Lu O O Dy O O", "tags": "00111101010010011110101010000111100000111001111110000100010111100000100121211221211121122222111212121221122221222221121211111112212111122221121211111111111111111111", "positions_angstrom": [[3.792, 8.636, 7.401], [7.759, 6.128, 5.668], [8.497, 1.054, 8.328], [7.228, 8.867, 11.265], [10.164, 8.892, 8.434], [4.406, 0.307, 11.232], [2.529, 9.743, 5.472], [3.942, 5.173, 9.589], [0.84, 8.974, 7.275], [9.571, 7.434, 8.609], [9.82, 1.981, 7.803], [0.315, 0.647, 5.783], [0.311, 9.271, 9.961], [5.934, 2.507, 5.377], [5.158, 8.145, 8.142], [3.769, 2.561, 13.321], [3.843, 1.036, 12.605], [3.243, 1.33, 8.721], [8.662, 2.784, 14.554], [5.305, 6.587, 7.76], [3.635, 7.763, 15.245], [7.894, 6.068, 7.279], [2.55, 5.819, 10.157], [7.062, 10.428, 5.332], [7.298, 5.054, 13.756], [6.581, 5.103, 5.22], [7.075, 1.338, 7.53], [5.059, 8.904, 5.094], [7.426, 7.683, 5.259], [4.991, 8.253, 9.731], [1.986, 6.972, 9.206], [9.888, 7.611, 11.925], [8.288, 3.769, 13.312], [0.003, 4.905, 5.807], [1.467, 10.311, 6.556], [2.9, 5.617, 5.601], [6.392, 8.9, 7.399], [5.436, 4.038, 5.685], [1.464, 4.674, 10.563], [4.531, 9.232, 11.829], [8.405, 1.463, 9.87], [0.161, 3.307, 5.653], [8.515, 2.015, 5.481], [6.04, 6.766, 11.797], [3.491, 8.116, 16.812], [1.464, 9.057, 12.194], [2.682, 2.554, 9.673], [0.543, 5.053, 15.763], [10.428, 9.144, 11.584], [7.073, 1.446, 5.911], [10.377, 5.223, 7.406], [4.625, 1.343, 8.109], [3.629, 8.592, 5.765], [8.781, 5.136, 9.611], [6.535, 8.962, 5.76], [9.963, 1.967, 6.183], [4.356, 5.309, 8.024], [0.489, 2.364, 11.203], [9.2, 5.596, 5.086], [1.855, 3.11, 10.934], [3.237, 0.163, 10.093], [5.758, 8.236, 11.203], [9.011, 10.002, 8.168], [1.372, 5.433, 5.133], [4.016, 4.548, 5.014], [2.956, 5.472, 7.226], [5.168, 4.098, 7.3], [2.117, 0.875, 7.63], [1.761, 5.619, 16.651], [3.246, 7.139, 5.193], [9.157, 5.873, 8.258], [7.873, 2.737, 12.132], [4.328, 7.281, 22.462], [7.866, 7.66, 13.962], [0.83, 10.096, 22.417], [5.854, 7.589, 17.948], [4.523, 8.808, 18.925], [0.83, 3.476, 20.927], [4.33, 8.727, 20.94], [2.268, 2.857, 17.323], [6.082, 4.891, 20.445], [1.281, 1.927, 15.736], [4.29, 3.464, 18.824], [4.527, 4.056, 16.43], [4.329, 3.475, 20.929], [0.915, 0.669, 14.204], [5.05, 3.472, 13.603], [6.082, 10.14, 20.455], [0.829, 4.841, 22.402], [7.828, 10.095, 22.416], [7.832, 4.842, 22.402], [2.58, 4.889, 20.446], [6.03, 9.646, 16.835], [10.049, 1.3, 16.383], [4.092, 2.076, 16.926], [7.827, 2.037, 22.458], [2.608, 0.32, 16.399], [7.827, 7.282, 22.46], [0.968, 3.738, 14.947], [6.079, 6.137, 22.032], [8.011, 6.658, 12.329], [4.328, 2.035, 22.46], [0.83, 8.729, 20.942], [6.652, 9.092, 14.998], [6.286, 0.249, 18.444], [2.58, 2.361, 20.645], [9.58, 7.614, 20.65], [7.83, 8.728, 20.941], [9.578, 10.141, 20.46], [6.013, 4.468, 18.141], [6.079, 7.614, 20.649], [2.579, 10.142, 20.458], [9.579, 6.136, 22.032], [9.578, 0.894, 22.041], [2.579, 6.137, 22.032], [6.144, 2.112, 17.344], [9.374, 5.485, 18.542], [0.83, 2.037, 22.456], [9.333, 9.423, 17.853], [6.079, 0.89, 22.039], [6.333, 7.199, 15.992], [2.832, 9.648, 18.051], [9.542, 10.251, 12.296], [8.223, 0.706, 18.121], [0.748, 4.424, 18.846], [2.808, 6.689, 11.541], [7.204, 0.117, 13.858], [9.579, 2.362, 20.646], [4.334, 10.093, 22.414], [7.996, 3.777, 18.759], [4.331, 4.841, 22.402], [4.634, 5.999, 18.208], [9.673, 4.675, 16.675], [9.519, 7.283, 17.58], [2.648, 4.694, 18.195], [9.58, 4.889, 20.444], [6.078, 2.362, 20.646], [7.828, 3.476, 20.927], [2.58, 7.615, 20.65], [4.202, 0.725, 18.389], [5.476, 4.92, 14.912], [2.579, 0.892, 22.04], [7.552, 8.838, 18.785], [0.83, 7.282, 22.461], [2.68, 10.138, 13.973], [9.294, 0.469, 14.445], [5.74, 0.94, 10.82], [8.681, 9.375, 15.911], [1.216, 6.814, 13.059], [8.38, 6.446, 15.812], [7.563, 0.57, 11.66], [3.316, 2.012, 14.795], [4.608, 8.949, 14.584], [4.075, 6.303, 14.72], [7.003, 4.576, 16.277], [2.585, 8.582, 10.304], [10.403, 6.17, 14.761], [7.324, 6.165, 18.308], [9.277, 3.35, 10.573], [2.201, 8.095, 14.516], [9.249, 4.825, 12.418], [8.313, 2.624, 16.86], [2.74, 3.292, 12.323], [0.848, 9.283, 18.505]]}, "notes_on_the_results": {"known_limit": "Where our DFT code holds a lanthanide's 4f shell in the core, it uses pslibrary's PAW files with an added f projector. That projector was set by agreement with VASP, so a repeat in VASP isn't wholly independent. "}, "run_times": ["melt and quench of 2 cells with the learned potential PET-MAD, 64 runs (164 atoms): 2,667 to 5,602 s each on 4 vCPUs (AMD EPYC, Intel Xeon).", "r²SCAN relaxation in our DFT code, 127 runs (164 atoms): 112 to 2,844 s each on 16 vCPUs (AMD EPYC, Intel Xeon).", "HSE06 single point in our DFT code, 4 runs (164 atoms): 563 to 2,771 s each on 16 vCPUs (AMD EPYC, Intel Xeon)."]}